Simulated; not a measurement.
{"material": "Pm-3m HfRu(111) on Pnnm CrB₄(101)", "family": "joints between two conductors", "design": {"substrate": "CrB4", "film": "HfRu", "fit": 1}, "method": "One abrupt interface between two stoichiometric slabs in vacuum, at 0 K, with the film strained to the substrate. Indices are on the axes of each space group's standard setting. Each crystal was relaxed beforehand in r²SCAN+rVV10 in VASP. The learned potential PET-MAD ranked its faces and endings, and with D3 chose the arrangement, and but for magnetic metals and some other magnets set the film's thinning and inner displacements and each slab's far face, which DFT holds as they are. r²SCAN+rVV10 in our DFT code (PAW, 480 eV, dipole correction) relaxed up to 6 Å on each side of the interface, and the same atoms of each slab alone, for up to three pairs of endings. The values are those of the pair with the highest work of separation less the cost of its two cuts, which is the potential's less what the bare slabs gain in DFT.", "check_against_measurements": {"summary": "The works were compared with published values for 30 pairs. The 6 pairs of solid elements, whose values rest on estimated surface energies, were 0.27 J/m² off (root mean square), but the 24 of a metal on a carbide, nitride or boride, mostly measured as liquid drops and then raised by 28% (the median by which the solid metals' calculated surface energies exceed their liquids' measured surface tensions), were 1.3 J/m² too high on average, and their differences hardly beat predicting none (1.15 against 1.26 J/m²). The work functions of 41 faces, nearly all of elements, were 0.31 eV off, and 0.11 eV too low on average. Works between other compounds, and the distance, are unchecked. About a fifth of the library was added after this comparison: most of its magnets, ordered alloys and semimetals, every crystal of over 24 atoms, and those with Pr, Nd or a noble gas.", "properties": {"work of separation": {"bar": "missed, with an error in a change of 1.18 J/m², against a bar of 0.45 and 1.44 for predicting no change", "least_change_taken_as_resolved": "1.45 J/m²"}, "contact potential": {"bar": "missed, with an error in a change of 0.41 eV, against a bar of 0.30 and 0.82 for predicting no change", "least_change_taken_as_resolved": "0.45 eV"}}}, "warnings": ["Nothing tests how far the two crystals would react in time, or whether this interface could be grown. Other faces, endings or oxygen contents can give very different values."], "caution": "Some of these results are doubtful; see the notes after them.", "substrate": {"formula": "CrB4", "space_group": "Pnnm", "lattice_lengths_A": [4.706, 5.452, 2.845], "face": "(101)", "cells_in_the_ending": 1, "outer_planes_before_relaxing": "B₄, Cr₂ at 0.5 Å, B₄ at 1.0 Å, B₄ at 2.5 Å", "on_the_relaxed_bare_face": "each element's outermost atom lies at a depth of 0.0 Å for B and 0.5 Å for Cr", "bare_work_function_eV": 5.33}, "film": {"formula": "HfRu", "space_group": "Pm-3m", "lattice_lengths_A": [3.219, 3.219, 3.219], "face": "(111)", "cells_in_the_ending": 1, "outer_planes_before_relaxing": "Ru, Hf at 0.9 Å, Ru at 1.9 Å, Hf at 2.8 Å", "on_the_relaxed_bare_face": "each element's outermost atom lies at a depth of 0.0 Å for Ru and 0.7 Å for Hf", "note": "The lattice lengths are the unstrained crystal's, and the bare levels the strained film's.", "bare_work_function_eV": 4.2}, "fit": "5 cells of HfRu(111) on 3 of CrB₄(101), with [1-21] along [1-1-1], in 89.9 Å² and 220 atoms; the film is strained by +2.1% and −1.9% in the plane and +0.2% along its normal", "values": {"work_of_separation_J_per_m2": 4.0, "shortest_distance_across_A": 2.01, "contact_potential_eV": -1.13}, "standard_errors": {}, "definitions": {"work_of_separation_J_per_m2": "The energy to part the interface into two relaxed slabs, with the film still strained.", "shortest_distance_across_A": "The shortest distance between an atom of the substrate and one of the film.", "contact_potential_eV": "The film's work function less the substrate's, on the bare faces that join."}, "search": ["the learned potential PET-MAD, with D3's dispersion, relaxed 32 placings of 2 pairs of endings, and has a work of separation of 4.28 J/m² for this one", "CrB₄ ends, before relaxing and in one cell of its face, in B₄, Cr₂ at 0.5 Å, B₄ at 1.0 Å, B₄ at 2.5 Å", "HfRu ends, before relaxing and in one cell of its face, in Ru, Hf at 0.9 Å, Ru at 1.9 Å, Hf at 2.8 Å"], "other_endings": ["in the same DFT with HfRu ending in Hf, Ru at 0.9 Å, Hf at 1.9 Å, Ru at 2.8 Å, which ranks 0.53 J/m² behind: contact potential −2.06 eV and work of separation 3.46 J/m², with a bare work function of 3.27 eV for HfRu and Ru–B nearest across (its joined cell's furthest atom, of B, moved 0.75 Å)"], "bonding": "shortest distance across 2.01 Å (Ru–B, the film's atom first); contacts within 1.17 times their covalent radii and 0.7 Å of both atoms' shortest: Ru–B 18.9 per nm² at 2.01–2.51 Å, Hf–B 10.0 per nm² at 2.60–2.99 Å, Ru–Cr 2.2 per nm² at 2.79–2.80 Å, Hf–Cr 6.7 per nm² at 2.83–3.24 Å", "structure": {"cell_A": [[5.452, 5.499, 0.0], [-10.903, 5.499, 0.0], [0.0, 0.0, 38.4]], "symbols": "B B B B Cr Cr B B B B B B B B Cr Cr B B B B B B B B Cr Cr B B B B B B B B Cr Cr B B B B B B B B Cr Cr B B B B B B B B Cr Cr B B B B B B B B Cr Cr B B B B B B B B Cr Cr B B B B B B B B Cr Cr B B B B B B B B Cr Cr B B B B B B B B Cr Cr B B B B B B B B Cr Cr B B B B B B B B Cr Cr B B B B B B B B Cr Cr B B B B B B B B Cr Cr B B B B Hf Ru Hf Ru Hf Ru Hf Ru Hf Ru Hf Ru Hf Ru Hf Ru Hf Ru Hf Ru Hf Ru Hf Ru Hf Ru Hf Ru Hf Ru Hf Ru Hf Ru Hf Ru Hf Ru Hf Ru Hf Ru Hf Ru Hf Ru Hf Ru Hf Ru Hf Ru Hf Ru Hf Ru Hf Ru Hf Ru Hf Ru Hf Ru Hf Ru Hf Ru Hf Ru", "substrate_atoms": 150, "positions_from_the_learned_potential_A": [[-7.23, 4.88, 7.26], [-0.94, 7.62, 7.25], [-8.85, 5.13, 7.42], [-4.77, 7.88, 7.42], [-5.45, 5.83, 7.73], [-2.72, 8.58, 7.73], [-2.0, 6.48, 7.94], [-6.18, 3.73, 7.93], [-3.7, 6.75, 8.1], [-4.48, 9.5, 8.1], [-1.74, 8.96, 9.5], [-0.99, 6.21, 9.5], [-3.43, 9.25, 9.67], [-4.74, 6.5, 9.67], [-5.45, 9.91, 10.09], [-2.72, 7.16, 10.09], [-7.47, 5.05, 10.47], [-0.71, 7.8, 10.47], [-9.16, 5.32, 10.62], [-4.47, 8.07, 10.62], [-1.74, 7.54, 11.94], [-6.43, 4.79, 11.94], [-3.44, 7.79, 12.09], [-4.73, 10.54, 12.09], [-5.45, 8.44, 12.49], [-2.73, 5.69, 12.49], [-2.01, 9.1, 12.88], [-0.72, 6.35, 12.88], [-3.71, 9.35, 13.03], [-4.47, 6.6, 13.03], [-1.75, 6.06, 14.35], [-6.44, 3.31, 14.36], [-3.45, 6.31, 14.5], [-4.73, 9.06, 14.52], [-5.45, 6.96, 14.89], [-8.18, 4.22, 14.93], [-2.01, 7.64, 15.31], [-6.15, 4.87, 15.31], [-3.71, 7.9, 15.46], [-9.93, 5.15, 15.51], [-7.15, 4.58, 16.85], [-0.99, 7.36, 16.83], [-8.91, 4.86, 17.06], [-4.75, 7.66, 16.93], [-5.38, 5.5, 17.31], [-2.73, 8.31, 17.29], [-2.03, 6.2, 17.59], [-6.03, 3.39, 17.61], [-3.69, 6.56, 17.77], [-4.54, 9.19, 17.89], [3.67, 4.88, 7.26], [-6.39, 7.62, 7.25], [2.05, 5.13, 7.42], [0.68, 2.38, 7.42], [0.0, 0.33, 7.73], [2.73, 3.08, 7.73], [-7.45, 6.48, 7.94], [-6.18, 9.23, 7.93], [-9.15, 6.75, 8.1], [0.98, 4.0, 8.1], [-7.19, 8.96, 9.5], [-6.44, 6.21, 9.5], [2.02, 3.75, 9.67], [0.71, 1.0, 9.67], [-0.0, 4.41, 10.09], [-8.18, 7.16, 10.09], [3.44, 5.05, 10.47], [-6.16, 7.8, 10.47], [1.74, 5.32, 10.62], [0.98, 2.57, 10.62], [-7.2, 7.54, 11.94], [4.47, 4.79, 11.94], [2.01, 2.29, 12.09], [0.72, 5.04, 12.09], [0.0, 2.94, 12.49], [-8.18, 5.69, 12.49], [3.44, 3.6, 12.88], [-6.17, 6.35, 12.88], [1.74, 3.85, 13.03], [0.98, 1.1, 13.03], [-7.19, 6.04, 14.36], [-6.44, 8.8, 14.36], [-8.9, 6.31, 14.53], [0.72, 3.55, 14.5], [-0.01, 1.47, 14.91], [2.73, 4.2, 14.9], [-7.48, 7.61, 15.3], [4.73, 4.89, 15.32], [1.73, 2.39, 15.48], [0.98, 5.14, 15.43], [3.69, 4.64, 16.82], [-6.45, 7.29, 16.78], [1.99, 4.83, 16.91], [0.7, 2.12, 16.95], [-0.01, 0.04, 17.36], [2.74, 2.78, 17.35], [-7.41, 6.16, 17.77], [-6.14, 8.9, 17.44], [-9.1, 6.47, 17.86], [0.95, 3.75, 17.81], [-1.78, 4.88, 7.26], [-0.94, 2.12, 7.25], [-3.4, 5.13, 7.42], [0.68, 7.88, 7.42], [0.0, 5.83, 7.73], [-2.72, 3.08, 7.73], [3.45, 6.48, 7.94], [-0.72, 3.73, 7.93], [1.75, 6.75, 8.1], [-4.48, 4.0, 8.1], [-1.74, 3.46, 9.5], [-0.99, 0.71, 9.5], [-3.43, 3.75, 9.67], [0.71, 6.5, 9.67], [-5.45, 4.41, 10.09], [-2.72, 1.66, 10.09], [-2.01, 5.05, 10.47], [-0.71, 2.3, 10.47], [-3.71, 5.32, 10.62], [-4.47, 2.57, 10.62], [-1.74, 2.04, 11.94], [-0.98, 4.79, 11.94], [-3.44, 2.29, 12.09], [-4.73, 5.04, 12.09], [-5.45, 2.94, 12.49], [2.73, 5.69, 12.49], [-2.01, 3.6, 12.88], [-0.72, 0.85, 12.88], [-3.71, 3.85, 13.03], [0.98, 6.6, 13.03], [3.7, 6.06, 14.36], [-0.99, 3.3, 14.36], [2.01, 6.32, 14.5], [-4.73, 3.57, 14.51], [-0.01, 6.96, 14.88], [-2.72, 4.22, 14.89], [-2.03, 2.14, 15.29], [-0.71, 4.87, 15.28], [-3.74, 2.42, 15.49], [-4.45, 5.13, 15.48], [-1.7, 4.6, 16.79], [-1.03, 1.87, 16.81], [-3.34, 5.02, 16.86], [0.66, 7.65, 16.94], [0.02, 5.54, 17.25], [-2.75, 2.81, 17.3], [3.39, 6.22, 17.73], [-0.71, 3.41, 17.72], [1.78, 6.48, 17.46], [-4.87, 3.85, 18.91], [-2.13, 2.85, 31.15], [0.43, 2.15, 30.22], [-0.29, 4.72, 29.46], [-2.1, 2.89, 28.48], [0.45, 2.17, 27.55], [-0.28, 4.74, 26.6], [-2.09, 2.92, 25.66], [0.46, 2.18, 24.73], [-0.28, 4.76, 23.77], [-2.08, 2.95, 22.87], [0.53, 2.21, 21.92], [-0.25, 4.77, 20.98], [-1.94, 2.86, 20.01], [0.65, 2.19, 19.24], [-9.76, 5.05, 31.15], [-7.2, 4.35, 30.22], [-7.93, 6.92, 29.46], [-9.74, 5.09, 28.48], [-7.19, 4.37, 27.55], [-7.91, 6.94, 26.6], [-9.72, 5.12, 25.66], [-7.17, 4.38, 24.73], [-7.89, 6.95, 23.77], [-9.68, 5.13, 22.88], [-7.14, 4.39, 21.92], [-7.85, 7.01, 21.05], [-9.6, 5.13, 20.0], [-7.01, 4.45, 19.26], [2.23, 3.95, 31.15], [-6.11, 8.75, 30.22], [4.07, 5.82, 29.46], [2.26, 3.99, 28.48], [-6.1, 8.77, 27.55], [4.08, 5.84, 26.6], [2.28, 4.02, 25.66], [-6.08, 8.78, 24.73], [4.11, 5.88, 23.78], [2.28, 4.06, 22.87], [-6.06, 8.83, 22.01], [4.17, 5.91, 21.05], [2.3, 4.19, 19.99], [-6.12, 8.94, 19.47], [-1.04, 7.25, 31.15], [1.52, 6.55, 30.22], [-4.65, 3.62, 29.46], [-1.01, 7.29, 28.48], [1.54, 6.57, 27.55], [-4.64, 3.64, 26.6], [-1.0, 7.32, 25.66], [1.55, 6.58, 24.73], [-4.63, 3.67, 23.8], [-1.01, 7.31, 22.86], [1.53, 6.63, 21.97], [-4.68, 3.62, 21.03], [-1.05, 7.26, 19.74], [1.6, 6.72, 19.43], [-5.4, 6.15, 31.15], [-2.84, 5.45, 30.22], [-3.56, 8.02, 29.46], [-5.37, 6.19, 28.48], [-2.83, 5.47, 27.55], [-3.55, 8.04, 26.6], [-5.36, 6.22, 25.66], [-2.81, 5.48, 24.73], [-3.51, 8.04, 23.77], [-5.33, 6.23, 22.87], [-2.8, 5.48, 21.85], [-3.48, 8.07, 20.98], [-5.36, 6.37, 20.0], [-3.13, 5.11, 19.15]], "relaxed_positions_A": [[-7.23, 4.88, 7.26], [-0.94, 7.62, 7.25], [-8.85, 5.13, 7.42], [-4.77, 7.88, 7.42], [-5.45, 5.83, 7.73], [-2.72, 8.58, 7.73], [-2.0, 6.48, 7.94], [-6.18, 3.73, 7.93], [-3.7, 6.75, 8.1], [-4.48, 9.5, 8.1], [-1.74, 8.96, 9.5], [-0.99, 6.21, 9.5], [-3.43, 9.25, 9.67], [-4.74, 6.5, 9.67], [-5.45, 9.91, 10.09], [-2.72, 7.16, 10.09], [-7.47, 5.05, 10.47], [-0.71, 7.8, 10.47], [-9.16, 5.32, 10.62], [-4.47, 8.07, 10.62], [-1.74, 7.54, 11.94], [-6.43, 4.79, 11.94], [-3.44, 7.79, 12.09], [-4.73, 10.54, 12.09], [-5.45, 8.44, 12.49], [-2.73, 5.69, 12.49], [-2.01, 9.1, 12.88], [-0.72, 6.35, 12.88], [-3.71, 9.35, 13.03], [-4.47, 6.6, 13.03], [-1.75, 6.07, 14.37], [-6.44, 3.31, 14.37], [-3.45, 6.31, 14.52], [-4.73, 9.06, 14.52], [-5.45, 6.97, 14.91], [-8.17, 4.23, 14.93], [-2.0, 7.64, 15.31], [-6.15, 4.87, 15.33], [-3.71, 7.9, 15.46], [-9.93, 5.15, 15.48], [-7.14, 4.56, 16.87], [-0.98, 7.35, 16.84], [-8.88, 4.85, 17.06], [-4.75, 7.63, 16.99], [-5.4, 5.51, 17.33], [-2.73, 8.26, 17.3], [-2.02, 6.2, 17.59], [-6.05, 3.35, 17.64], [-3.69, 6.52, 17.78], [-4.51, 9.2, 17.86], [3.67, 4.88, 7.26], [-6.39, 7.62, 7.25], [2.05, 5.13, 7.42], [0.68, 2.38, 7.42], [0.0, 0.33, 7.73], [2.73, 3.08, 7.73], [-7.45, 6.48, 7.94], [-6.18, 9.23, 7.93], [-9.15, 6.75, 8.1], [0.98, 4.0, 8.1], [-7.19, 8.96, 9.5], [-6.44, 6.21, 9.5], [2.02, 3.75, 9.67], [0.71, 1.0, 9.67], [-0.0, 4.41, 10.09], [-8.18, 7.16, 10.09], [3.44, 5.05, 10.47], [-6.16, 7.8, 10.47], [1.74, 5.32, 10.62], [0.98, 2.57, 10.62], [-7.2, 7.54, 11.94], [4.47, 4.79, 11.94], [2.01, 2.29, 12.09], [0.72, 5.04, 12.09], [0.0, 2.94, 12.49], [-8.18, 5.69, 12.49], [3.44, 3.6, 12.88], [-6.17, 6.35, 12.88], [1.74, 3.85, 13.03], [0.98, 1.1, 13.03], [-7.19, 6.05, 14.38], [-6.44, 8.81, 14.38], [-8.89, 6.31, 14.53], [0.72, 3.55, 14.51], [-0.01, 1.47, 14.91], [2.72, 4.21, 14.89], [-7.47, 7.61, 15.31], [4.73, 4.9, 15.3], [1.74, 2.39, 15.46], [0.98, 5.13, 15.42], [3.67, 4.63, 16.82], [-6.45, 7.28, 16.86], [1.99, 4.79, 16.92], [0.72, 2.08, 16.95], [-0.01, -0.01, 17.34], [2.74, 2.76, 17.32], [-7.44, 6.14, 17.83], [-6.13, 8.93, 17.39], [-9.12, 6.44, 17.88], [0.95, 3.72, 17.83], [-1.78, 4.88, 7.26], [-0.94, 2.12, 7.25], [-3.4, 5.13, 7.42], [0.68, 7.88, 7.42], [0.0, 5.83, 7.73], [-2.72, 3.08, 7.73], [3.45, 6.48, 7.94], [-0.72, 3.73, 7.93], [1.75, 6.75, 8.1], [-4.48, 4.0, 8.1], [-1.74, 3.46, 9.5], [-0.99, 0.71, 9.5], [-3.43, 3.75, 9.67], [0.71, 6.5, 9.67], [-5.45, 4.41, 10.09], [-2.72, 1.66, 10.09], [-2.01, 5.05, 10.47], [-0.71, 2.3, 10.47], [-3.71, 5.32, 10.62], [-4.47, 2.57, 10.62], [-1.74, 2.04, 11.94], [-0.98, 4.79, 11.94], [-3.44, 2.29, 12.09], [-4.73, 5.04, 12.09], [-5.45, 2.94, 12.49], [2.73, 5.69, 12.49], [-2.01, 3.6, 12.88], [-0.72, 0.85, 12.88], [-3.71, 3.85, 13.03], [0.98, 6.6, 13.03], [3.69, 6.07, 14.37], [-0.99, 3.3, 14.37], [2.0, 6.32, 14.51], [-4.74, 3.56, 14.52], [-0.01, 6.96, 14.89], [-2.72, 4.22, 14.91], [-2.03, 2.14, 15.31], [-0.71, 4.88, 15.29], [-3.74, 2.42, 15.51], [-4.46, 5.13, 15.48], [-1.73, 4.58, 16.85], [-1.01, 1.84, 16.85], [-3.39, 4.93, 16.91], [0.65, 7.64, 17.02], [0.0, 5.48, 17.29], [-2.72, 2.75, 17.33], [3.4, 6.18, 17.74], [-0.7, 3.38, 17.72], [1.79, 6.44, 17.44], [-4.78, 3.74, 18.84], [-2.1, 2.77, 31.16], [0.46, 2.08, 30.23], [-0.26, 4.64, 29.47], [-2.08, 2.82, 28.49], [0.47, 2.09, 27.56], [-0.25, 4.66, 26.61], [-2.06, 2.84, 25.67], [0.49, 2.11, 24.74], [-0.24, 4.69, 23.78], [-2.05, 2.86, 22.89], [0.56, 2.15, 21.94], [-0.22, 4.7, 21.05], [-1.92, 2.8, 20.04], [0.65, 2.17, 19.27], [-9.73, 4.97, 31.16], [-7.17, 4.28, 30.23], [-7.9, 6.84, 29.47], [-9.71, 5.02, 28.49], [-7.16, 4.29, 27.56], [-7.88, 6.86, 26.61], [-9.69, 5.04, 25.67], [-7.14, 4.31, 24.74], [-7.86, 6.88, 23.79], [-9.66, 5.05, 22.9], [-7.13, 4.3, 21.95], [-7.84, 6.93, 21.1], [-9.62, 5.06, 20.05], [-7.04, 4.37, 19.28], [2.26, 3.87, 31.16], [-6.08, 8.68, 30.23], [4.1, 5.74, 29.47], [2.29, 3.92, 28.49], [-6.07, 8.69, 27.56], [4.11, 5.76, 26.61], [2.3, 3.94, 25.67], [-6.05, 8.71, 24.74], [4.14, 5.8, 23.8], [2.33, 3.99, 22.9], [-6.04, 8.75, 22.0], [4.2, 5.83, 21.1], [2.39, 4.1, 20.0], [-6.07, 8.73, 19.42], [-1.01, 7.17, 31.16], [1.55, 6.48, 30.23], [-4.63, 3.54, 29.47], [-0.98, 7.22, 28.49], [1.56, 6.49, 27.56], [-4.61, 3.56, 26.61], [-0.97, 7.24, 25.67], [1.58, 6.51, 24.74], [-4.6, 3.59, 23.81], [-0.96, 7.24, 22.87], [1.56, 6.54, 21.98], [-4.66, 3.55, 21.03], [-1.01, 7.21, 19.83], [1.61, 6.64, 19.43], [-5.37, 6.07, 31.16], [-2.81, 5.38, 30.23], [-3.54, 7.94, 29.47], [-5.35, 6.12, 28.49], [-2.8, 5.39, 27.56], [-3.52, 7.96, 26.61], [-5.33, 6.14, 25.67], [-2.78, 5.41, 24.74], [-3.49, 7.97, 23.78], [-5.31, 6.14, 22.9], [-2.76, 5.41, 21.89], [-3.48, 7.97, 21.05], [-5.34, 6.23, 20.06], [-3.09, 5.07, 19.16]], "largest_force_eV_per_A": 0.102}, "notes_on_the_results": {"warnings": ["The crystals have begun to react or mix, and the values include that. These atoms have lost at least half of their shortest bonds to their own crystal, and are bonded to the other: 1 B of CrB₄ (from B to Ru)."]}, "run_times": ["structure search with the learned potential PET-MAD and D3 (220 atoms): 506 s on 16 vCPUs (AMD EPYC).", "r²SCAN+rVV10 relaxation of a slab in our DFT code, 5 runs (70 to 220 atoms): 76 to 1,661 s each on 16 vCPUs (AMD EPYC, Intel Xeon).", "r²SCAN+rVV10 single point of a slab in our DFT code, 5 runs (70 to 220 atoms): 75 to 946 s each on 16 vCPUs (AMD EPYC, Intel Xeon)."]}